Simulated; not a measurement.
{"formula": "ScZr2Nb", "space_group": "P4/mmm", "property": "relaxed structure and formation energy", "method": {"name": "r²SCAN", "program": "dft", "known_error": "On alloys and other crystals with few anions or none in our tests, it missed measured formation enthalpies by 0.05 eV per atom and volumes by 1.5% on average. Its competing phases and elements may have used any of our builds. Put on one zero, their energies agreed within 0.13 meV per atom in nine of ten, but about one magnetic run in fifty ended in another state."}, "notes": ["The hull is built from a list of measured and predicted phases of these elements, in the same method. Most of those were relaxed by a learned potential and then loosely by DFT, which in a few left the potential's cell as it was.", "In our tests the cohesive energies of 22 transition metals missed by 0.4 eV per atom on average, and a compound carries its elements' errors in proportion.", "The states at the Fermi level are averaged over about 0.1 eV.", "Our list of phases has no other structure of this formula, so none was compared."], "caution": "Some of these results are doubtful; see the notes after them.", "structure": {"cell": {"a": 3.517, "c": 7.184}, "sites": [["Sc", "1a", 0, 0, 0], ["Zr", "2h", 0.5, 0.5, 0.2814], ["Nb", "1b", 0, 0, 0.5]], "relaxed_in": "r²SCAN", "before_relaxation": {"source": "a calculated one from the Alexandria database", "space_group": "P4/mmm", "cell": {"a": 3.559, "c": 6.96}, "sites": [["Sc", "1a", 0, 0, 0], ["Zr", "2h", 0.5, 0.5, 0.2786], ["Nb", "1b", 0, 0, 0.5]]}}, "values": {"formation_energy_eV_per_atom": 0.098, "energy_above_hull_meV_per_atom": 110, "cohesive_energy_eV_per_atom": 5.36, "band_gap_eV": 0.0, "states_at_fermi_level_per_eV_per_atom": 1.03, "unenhanced_sommerfeld_coefficient_mJ_per_K2_per_mol_of_atoms": 2.44, "density_g_per_cm3": 5.99, "volume_Å3_per_atom": 22.22, "magnetic_order": "antiferromagnetic", "kind_of_order_is_decided_in_this_method": true, "net_moment_μB_per_formula_unit": 0.0, "dimensions_of_bonding": 3, "is_polar": false, "nearest_neighbours_Å": {"Zr–Nb": 2.94, "Sc–Zr": 3.21}, "neighbours": {"Sc": "8 Zr at 3.21 Å, 4 Sc at 3.52 Å and 2 Nb at 3.59 Å", "Zr": "4 Nb at 2.94 Å, 5 Zr (1 at 3.14 and 4 at 3.52 Å) and 4 Sc at 3.21 Å", "Nb": "8 Zr at 2.94 Å, 4 Nb at 3.52 Å and 2 Sc at 3.59 Å"}, "lowest_mixture_of_other_formulas": [{"formula": "ScZr8", "space_group": "P6/mmm", "share_of_atoms": 0.562, "formation_energy_eV_per_atom": -0.02, "structure_is_by_analogy": true}, {"formula": "Nb", "share_of_atoms": 0.25}, {"formula": "Sc", "share_of_atoms": 0.188}], "energy_above_that_mixture_meV_per_atom": 110}, "notes_on_the_results": {"notes": ["DFT reaches this structure both by itself and after a learned potential has taken the relaxation's first steps. No distortion of lower symmetry was looked for, except any that an order of spins or orbitals brings, so the crystal may be unstable against one.", "The formation energy is relative to hcp Sc (ferromagnetic in r²SCAN, unlike the real metal; the moments lower that metal by about 40 meV per Sc atom), ω-Zr (lower in r²SCAN than its usual form) and bcc Nb.", "DFT often gives a metal weak moments that the real one lacks, so this one's may not be real."]}, "run_times": {"relaxation_and_ground_state": ["The learned potential PET-MAD, first guess at the structure, which DFT may not use (4 atoms): 13 s on 4 vCPUs (Intel Xeon).", "r²SCAN single point, 14 runs: from 6 s (4 atoms, 384 k-points, light settings) to 49 s (8 atoms, 192 k-points, spin-polarised, light settings) on 4 vCPUs (Intel Xeon), summing to 3.6 min.", "r²SCAN single point, 2 runs (spin-polarised): 14 s (16 atoms, 96 k-points, light settings) and 41 s (8 atoms, 1,176 k-points) on 16 vCPUs (Intel Xeon).", "r²SCAN relaxation, 5 runs (4 atoms, spin-polarised): from 13 s (432 k-points, 2 steps) to 26 s (432 k-points, 6 steps) on 4 vCPUs (Intel Xeon), summing to 1.7 min.", "r²SCAN relaxation, 2 runs (spin-polarised): 19 s (4 atoms, 2,352 k-points, 6 steps) and 25 s (8 atoms, 256 k-points, 5 steps) on 16 vCPUs (Intel Xeon).", "r²SCAN single point, 5 runs (8 atoms, spin-polarised, light settings): from 45 s (200 k-points) to 2.3 min (250 k-points) on 4 vCPUs (Intel Xeon), summing to 6.4 min.", "r²SCAN single point (8 atoms, 250 k-points, spin-polarised, light settings): 32 s on 16 vCPUs (Intel Xeon).", "r²SCAN single point with band energies (8 atoms, 1,176 k-points, bands at 141 k-points, spin-polarised): 23 s on 16 vCPUs (Intel Xeon).", "Together these used 88 vCPU-minutes."]}}